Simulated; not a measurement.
{"formula": "V5W4Ru", "space_group": "P4/mmm", "property": "orbital make-up of the electronic states", "method": {"name": "r²SCAN, with Löwdin's projections of the states", "program": "our DFT code", "known_error": "In our tests on 61 crystals, our DFT code and VASP agreed within 0.05 eV on a centre and 1 point on a share nine times in ten, but another choice of orbitals often changes a share by 10 to 60% of itself, and typically moves a centre by 0.1 eV, or by 0.3 for an early metal's d and 0.7 for a metal's p."}, "notes": ["Our DFT code projects the states on free atoms' orbitals, made orthogonal by Löwdin's method, and our own script averages over energy, so counts and shares are approximate.", "A shell's centre is the mean energy of the middle 80% of its filled states, over all its element's atoms, and its marks are the means around their 10% and 90% points. Its count includes its share of the bonds, so a formally empty shell has one too.", "Energies are from the Fermi level, and states are counted down to −12 eV, or −17 for V 3d and W 5d. A shell may have gaps between its marks, so its centre is a mean and needn't be a level. Weight in a distant band can pull a mark far out, and the centre too.", "Densities of states are of both spins, and are converged to about 5%, except beside narrow peaks and in dips. Those at the Fermi level are averaged over about 0.1 eV, so beside a steep edge they take in its tail.", "The rest of the states lies in shells that aren't named, such as most elements' outer s, or in no orbital, as between the atoms. Most metals' empty p shells aren't projected on, so their neighbours' counts and shares take in part of that weight.", "These states are calculated without spin–orbit coupling, which would split W 5d."], "values": {"filled_shells": {"V 3d": {"electrons_per_atom": 3.9, "centre_eV": -1.92, "lower_mark_eV": -4.1, "upper_mark_eV": -0.5}, "W 5d": {"electrons_per_atom": 5.0, "centre_eV": -2.35, "lower_mark_eV": -4.3, "upper_mark_eV": -0.7}, "Ru 4d": {"electrons_per_atom": 7.3, "centre_eV": -3.28, "lower_mark_eV": -4.8, "upper_mark_eV": -1.5}}, "states_at_the_fermi_level_per_eV_per_atom": 0.5, "mean_states_per_eV_per_atom_in_ranges_from_the_fermi_level": {"−1.5 to 0 eV": 1.15, "−0.3 to 0 eV": 0.62, "0 to 0.3 eV": 0.49, "0 to 1.5 eV": 0.82}, "shares_at_the_fermi_level_percent": {"V 3d": 47, "W 5d": 29, "Ru 4d": 5, "the rest": 18}, "states_at_the_fermi_level_per_eV_per_atom_of_its_element": {"V 3d": 0.47, "W 5d": 0.37, "Ru 4d": 0.27}}, "structure": {"cell": {"a": 3.047, "c": 15.311}, "sites": [["V", "1a", 0, 0, 0], ["V", "2g", 0, 0, 0.2023], ["V", "2g", 0, 0, 0.4019], ["W", "2h", 0.5, 0.5, 0.1007], ["W", "2h", 0.5, 0.5, 0.3024], ["Ru", "1d", 0.5, 0.5, 0.5]], "relaxed_in": "r²SCAN", "starting_structure": "a calculated one from the Alexandria database"}, "ground_state": {"method": "r²SCAN", "program": "our DFT code", "energy_above_hull_meV_per_atom": 32, "magnetic_order": "none"}, "notes_on_the_results": {"notes": ["Within 1.5 eV of the Fermi level the density of states, per eV and atom and averaged over about 0.1 eV, is highest (1.48) at −0.85 eV. Within 1.5 eV of the Fermi level it is lowest (0.48) at +0.20 eV."]}, "run_times": {"this_property": ["Our DFT code, r²SCAN single point with density of states (10 atoms, 432 k-points, 2,420-point k-mesh for the density of states): 19 s on 16 vCPUs (Intel Xeon)."]}}